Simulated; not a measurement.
{"material": "amorphous SiO₂/largely crystalline HfO₂ with an oxide layer of 75% Rb and 25% Ge", "family": "dipole layers between amorphous silica and largely crystalline hafnia", "design": {"dopant": "Rb", "codopant": "Ge", "share": 25}, "added_cations_1e14_per_cm2": {"Ge": 1.81, "Rb": 5.44}, "method": "Learned potentials made this structure. NEP89 quenched the two films, and PET-MAD relaxed them, and then, with every mass set to 25 u, melted the middle of the stack at 5000 K, held it at 3200 K for 4.5 ps, cooled it to 1400 K in 9 ps and then to 100 K, and relaxed it. r²SCAN at 500 eV (PAW, Γ point, dipole correction) then relaxed it for up to 12 steps, towards 0.12 eV/Å. Atoms tagged 0 stayed where the potentials put them, and those tagged 2 moved as one body. The undoped stacks' and crystalline oxides' values were calculated beforehand in the DFT code, with the same PAW files. A threshold shift is the vacuum step of a blank, which is the same stack with a layer of HfO₂, less this stack's.", "check_against_measurements": "This method missed its check: for six elements, differences between mean shifts were 0.32 V off, where 0.25 was allowed and predicting no change gives 0.44. That supports a large change's direction, and not its size. The other quantities are unchecked. No measured shift was compared for Ge. No measured shift was compared for Rb.", "limits": "There is no silicon channel, gate metal or fixed charge, and the layer was put at the interface by hand. The potentials have no explicit long-range electrostatics. PET-MAD's energies favour large dipoles more than r²SCAN's do, so it probably exaggerates differences between layers. The slab's free faces can set its gap. The melt's height is fixed by an assumed volume for each oxide, which the added thickness mostly repeats.", "note": "This is one small glass. Its step scatters from glass to glass by 0.6 to 1.2 V, depending on the layer, so only the mean of many is a prediction. A state's shares are as the DFT code divides it among the atoms, and another division would give other shares.", "zero_of_the_shifts": "The blank only adds HfO₂ to HfO₂, which should shift nothing, yet its vacuum step lies 0.26 ± 0.05 V from that of the stack with no layer, for an unknown cause. So the zero of these shifts is unsure by about that much, and those from the blank were mostly more negative than the measured ones.", "threshold_shift_of_all_cells_V": {"mean": -1.638, "standard_error": 0.102, "cells": 123, "mean_from_the_stack_with_no_layer": -1.373}, "r2SCAN": {"vacuum_step_hafnia_less_silica_eV": 1.63, "slab_gap_eV": 2.546, "highest_filled_state_shares": {"O": 0.96, "Si": 0.0, "Hf": 0.04, "Rb": 0.0, "Ge": 0.0}, "lowest_empty_state_shares": {"O": 0.68, "Si": 0.29, "Hf": 0.0, "Rb": 0.03, "Ge": 0.0}, "threshold_shift_V": -3.155, "largest_force_left_eV_per_angstrom": 0.093, "dopants": {"Ge": {"effective_coordination_number": 4.03, "oxygen_bond_angstrom": 1.799, "share_of_its_oxygens_on_Si": 0.0, "share_of_its_oxygens_on_Hf": 0.88}, "Rb": {"effective_coordination_number": 4.97, "oxygen_bond_angstrom": 2.922, "share_of_its_oxygens_on_Si": 0.55, "share_of_its_oxygens_on_Hf": 0.45}}, "Si_O_Si_bridges": 45, "oxygens_on_one_Si": 5, "O_O_bonds": 0}, "structure_from_the_learned_potentials": {"cell_angstrom": [10.5, 10.5, 29.0], "elements": "O Si Si O O O Si O O O O Si O Si Si O Si Si O O O Si Si O O O O O O O O O Si O O O Si Si O O O Si O O O O Si O Si O Si O O O O Si O O Si Si O O Si Si O O Si O Si O O O Hf O O Hf O O Hf O O O Hf Hf Hf O O Hf O O Hf O O Hf O O O Hf O O O O O O Hf Hf O O O O O O O O O O O Hf Hf O O O O O O Hf Hf O O Hf O O Hf Hf Hf O O O O Hf O Hf Hf Hf Rb Rb O Ge O Ge Rb O Rb Rb O Rb O O O", "tags": "110111100111101011111011101101111001010000000011000001100111110010010000122122112221122122111222111111122111211212221221112122122211222221111221111111111111111", "positions_angstrom": [[1.622, 2.552, 9.298], [1.5, 7.957, 9.257], [0.545, 3.571, 8.669], [9.44, 5.57, 11.827], [10.408, 4.372, 9.871], [8.022, 1.581, 9.472], [5.084, 1.559, 11.762], [4.433, 6.752, 5.082], [5.133, 9.379, 5.578], [7.774, 9.52, 9.693], [4.85, 5.476, 9.34], [10.133, 6.98, 11.45], [0.86, 3.791, 12.398], [8.955, 9.348, 6.719], [5.033, 8.853, 11.196], [5.259, 4.156, 5.138], [0.478, 8.436, 13.749], [7.854, 8.118, 10.471], [0.53, 9.789, 12.777], [3.315, 0.682, 9.097], [8.872, 3.083, 11.507], [8.358, 6.497, 7.972], [0.866, 10.206, 11.261], [6.456, 2.384, 11.526], [3.924, 2.42, 10.927], [4.256, 7.725, 7.52], [8.324, 6.847, 9.575], [0.727, 7.246, 12.613], [6.817, 6.023, 7.896], [4.839, 1.154, 13.23], [8.991, 8.132, 11.615], [6.424, 7.973, 11.208], [4.682, 10.353, 9.119], [9.848, 2.943, 7.695], [9.446, 10.3, 7.933], [4.155, 8.512, 12.408], [4.066, 5.213, 5.516], [2.656, 1.713, 10.178], [5.896, 3.523, 7.548], [5.955, 1.586, 5.623], [10.474, 4.151, 5.405], [6.244, 3.152, 6.002], [1.408, 8.662, 7.756], [2.59, 8.597, 5.515], [10.284, 9.016, 5.793], [8.441, 7.936, 7.292], [7.646, 2.766, 10.513], [10.036, 0.19, 10.469], [6.064, 0.06, 6.236], [7.864, 3.404, 5.816], [1.165, 8.214, 6.223], [2.559, 4.74, 5.068], [1.379, 4.453, 7.572], [5.323, 0.154, 10.745], [1.874, 0.962, 11.373], [1.242, 4.994, 6.02], [0.971, 6.608, 6.051], [2.606, 6.751, 9.218], [10.154, 4.111, 11.477], [8.856, 0.193, 9.381], [4.542, 8.812, 9.617], [7.12, 4.106, 9.744], [9.262, 3.897, 6.48], [3.867, 6.323, 8.309], [1.69, 9.138, 10.343], [5.434, 0.229, 7.736], [4.122, 8.143, 5.921], [0.282, 7.118, 9.95], [6.134, 4.733, 8.61], [9.126, 5.378, 7.122], [7.634, 10.082, 6.079], [3.843, 5.244, 7.115], [5.711, 7.836, 19.853], [5.58, 7.663, 22.115], [5.578, 10.386, 21.921], [3.757, 0.303, 18.439], [9.079, 7.662, 22.113], [7.331, 5.176, 23.876], [0.403, 5.514, 18.235], [0.443, 4.144, 19.893], [9.082, 10.386, 21.922], [0.329, 2.736, 23.926], [9.079, 3.883, 23.503], [9.234, 3.041, 19.471], [8.925, 7.856, 16.456], [3.828, 5.177, 23.876], [9.077, 2.412, 22.113], [4.017, 5.339, 17.908], [3.828, 7.985, 23.928], [7.329, 2.735, 23.932], [7.152, 0.116, 18.588], [9.588, 8.28, 14.535], [10.158, 9.399, 19.803], [9.081, 9.132, 23.505], [0.33, 7.984, 23.928], [0.33, 10.427, 23.879], [9.2, 6.922, 18.272], [2.157, 3.008, 19.63], [5.274, 6.805, 18.292], [4.644, 5.59, 15.937], [7.454, 9.085, 19.802], [7.745, 9.414, 16.966], [2.19, 9.422, 19.155], [0.328, 5.177, 23.876], [2.08, 3.882, 23.503], [9.007, 7.849, 19.979], [2.021, 1.522, 18.184], [3.747, 7.256, 20.379], [7.329, 10.425, 23.878], [0.615, 6.89, 20.137], [7.098, 1.372, 20.2], [9.081, 5.136, 21.919], [3.787, 1.563, 20.154], [2.08, 10.385, 21.921], [5.58, 5.137, 21.92], [5.58, 2.412, 22.116], [7.484, 3.841, 19.766], [5.58, 3.883, 23.503], [7.329, 6.548, 22.403], [0.39, 6.702, 16.464], [7.461, 6.498, 16.054], [2.111, 4.367, 17.922], [2.08, 2.411, 22.114], [7.309, 6.696, 20.366], [3.83, 2.736, 23.929], [3.829, 1.296, 22.404], [5.773, 2.929, 19.534], [7.33, 7.984, 23.93], [2.078, 5.136, 21.92], [2.08, 9.132, 23.504], [9.615, 4.08, 17.769], [5.56, 1.424, 18.016], [0.328, 6.547, 22.402], [5.58, 9.133, 23.505], [0.328, 1.296, 22.403], [2.079, 7.663, 22.112], [3.829, 10.426, 23.88], [5.228, 9.548, 18.89], [2.367, 6.964, 18.169], [0.317, 0.274, 18.681], [1.778, 8.471, 14.694], [7.328, 1.297, 22.405], [3.829, 6.548, 22.402], [1.753, 8.377, 16.709], [6.757, 5.328, 12.695], [9.843, 4.376, 14.985], [0.389, 1.66, 20.207], [6.364, 5.047, 16.191], [9.023, 1.242, 18.303], [2.163, 7.793, 19.845], [2.978, 5.643, 12.199], [4.013, 4.065, 19.575], [2.437, 0.846, 14.395], [6.835, 1.377, 15.179], [3.235, 9.791, 16.726], [5.235, 8.331, 15.356], [5.775, 4.162, 17.687], [7.016, 3.996, 15.01], [0.16, 9.434, 17.035]]}, "structure_after_r2SCAN": {"cell_angstrom": [10.5, 10.5, 29.0], "elements": "O Si Si O O O Si O O O O Si O Si Si O Si Si O O O Si Si O O O O O O O O O Si O O O Si Si O O O Si O O O O Si O Si O Si O O O O Si O O Si Si O O Si Si O O Si O Si O O O Hf O O Hf O O Hf O O O Hf Hf Hf O O Hf O O Hf O O Hf O O O Hf O O O O O O Hf Hf O O O O O O O O O O O Hf Hf O O O O O O Hf Hf O O Hf O O Hf Hf Hf O O O O Hf O Hf Hf Hf Rb Rb O Ge O Ge Rb O Rb Rb O Rb O O O", "tags": "110111100111101011111011101101111001010000000011000001100111110010010000122122112221122122111222111111122111211212221221112122122211222221111221111111111111111", "positions_angstrom": [[1.649, 2.535, 9.184], [1.528, 7.979, 9.266], [0.545, 3.571, 8.669], [9.544, 5.636, 11.849], [10.464, 4.355, 9.904], [8.087, 1.636, 9.472], [5.074, 1.635, 11.68], [4.433, 6.752, 5.082], [5.133, 9.379, 5.578], [7.834, 9.577, 9.726], [4.858, 5.481, 9.321], [10.21, 7.058, 11.49], [0.878, 3.797, 12.488], [8.955, 9.348, 6.719], [5.054, 8.867, 11.197], [5.259, 4.156, 5.138], [0.61, 8.655, 13.702], [7.901, 8.157, 10.474], [0.606, 9.967, 12.699], [3.32, 0.656, 9.006], [8.893, 3.165, 11.527], [8.358, 6.497, 7.972], [0.974, 10.314, 11.192], [6.507, 2.365, 11.516], [4.041, 2.483, 10.688], [4.256, 7.725, 7.52], [8.332, 6.875, 9.565], [0.806, 7.401, 12.615], [6.817, 6.023, 7.896], [4.699, 1.342, 13.143], [9.028, 8.172, 11.617], [6.462, 8.027, 11.183], [4.687, 10.343, 9.119], [9.848, 2.943, 7.695], [9.446, 10.3, 7.933], [4.205, 8.536, 12.425], [4.066, 5.213, 5.516], [2.732, 1.761, 10.051], [5.896, 3.523, 7.548], [5.955, 1.586, 5.623], [10.474, 4.151, 5.405], [6.244, 3.152, 6.002], [1.408, 8.662, 7.756], [2.59, 8.597, 5.515], [10.284, 9.016, 5.793], [8.441, 7.936, 7.292], [7.691, 2.804, 10.529], [10.142, 0.291, 10.397], [6.064, 0.06, 6.236], [7.864, 3.404, 5.816], [1.165, 8.214, 6.223], [2.559, 4.74, 5.068], [1.379, 4.453, 7.572], [5.312, 0.178, 10.723], [1.997, 1.053, 11.29], [1.242, 4.994, 6.02], [0.971, 6.608, 6.051], [2.602, 6.757, 9.186], [10.213, 4.154, 11.53], [8.907, 0.243, 9.384], [4.566, 8.806, 9.617], [7.136, 4.118, 9.732], [9.262, 3.897, 6.48], [3.867, 6.323, 8.309], [1.756, 9.19, 10.309], [5.434, 0.229, 7.736], [4.122, 8.143, 5.921], [0.295, 7.183, 9.959], [6.134, 4.733, 8.61], [9.126, 5.378, 7.122], [7.634, 10.082, 6.079], [3.843, 5.244, 7.115], [5.935, 8.294, 19.709], [5.801, 8.03, 21.935], [5.8, 10.754, 21.741], [3.949, 0.738, 18.285], [9.3, 8.03, 21.933], [7.552, 5.544, 23.696], [0.585, 5.939, 18.14], [0.635, 4.569, 19.772], [9.303, 10.753, 21.742], [0.55, 3.103, 23.746], [9.3, 4.251, 23.323], [9.408, 3.463, 19.38], [9.087, 8.252, 16.374], [4.05, 5.545, 23.696], [9.299, 2.78, 21.933], [4.188, 5.812, 17.89], [4.05, 8.353, 23.748], [7.55, 3.102, 23.751], [7.336, 0.569, 18.419], [9.704, 8.564, 14.437], [10.386, 9.851, 19.557], [9.302, 9.5, 23.325], [0.551, 8.352, 23.748], [0.551, 10.795, 23.698], [9.424, 7.391, 18.162], [2.343, 3.428, 19.507], [5.521, 7.27, 18.128], [4.745, 6.03, 15.854], [7.651, 9.553, 19.639], [7.939, 9.839, 16.808], [2.416, 9.833, 18.986], [0.55, 5.545, 23.696], [2.301, 4.25, 23.323], [9.212, 8.349, 19.863], [2.221, 1.973, 18.004], [3.964, 7.618, 20.184], [7.55, 10.793, 23.698], [0.818, 7.324, 19.986], [7.329, 1.8, 20.027], [9.302, 5.504, 21.739], [3.985, 1.963, 19.984], [2.301, 10.753, 21.741], [5.801, 5.504, 21.74], [5.801, 2.779, 21.936], [7.659, 4.275, 19.647], [5.801, 4.251, 23.323], [7.55, 6.915, 22.222], [0.598, 7.087, 16.336], [7.626, 6.88, 15.97], [2.307, 4.81, 17.806], [2.301, 2.779, 21.933], [7.528, 7.156, 20.184], [4.051, 3.103, 23.749], [4.05, 1.664, 22.224], [5.962, 3.359, 19.438], [7.551, 8.352, 23.75], [2.3, 5.504, 21.74], [2.301, 9.5, 23.324], [9.768, 4.531, 17.681], [5.748, 1.872, 17.862], [0.55, 6.914, 22.222], [5.802, 9.501, 23.325], [0.549, 1.664, 22.223], [2.3, 8.031, 21.932], [4.051, 10.794, 23.699], [5.436, 9.976, 18.668], [2.566, 7.403, 18.043], [0.495, 0.758, 18.46], [1.947, 8.726, 14.581], [7.55, 1.665, 22.224], [4.05, 6.915, 22.222], [1.948, 8.807, 16.614], [6.631, 5.483, 12.533], [9.772, 4.785, 14.967], [0.6, 2.076, 20.033], [6.474, 5.49, 16.116], [9.214, 1.702, 18.128], [2.37, 8.225, 19.735], [2.936, 6.024, 13.728], [4.193, 4.493, 19.489], [2.272, 1.355, 14.397], [6.694, 1.825, 15.09], [3.383, 10.249, 16.547], [5.508, 8.8, 15.512], [5.925, 4.609, 17.597], [7.013, 4.421, 14.884], [0.36, 9.892, 16.825]]}, "run_times": ["melt and quench of 2 cells with the learned potential PET-MAD, 64 runs (159 atoms): 2,054 to 6,371 s each on 4 vCPUs (AMD EPYC, Intel Xeon).", "r²SCAN relaxation, 125 runs (159 atoms): 105 to 773 s each on 16 vCPUs (AMD EPYC, Intel Xeon).", "HSE06 single point, 4 runs (159 atoms): 440 to 1,208 s each on 16 vCPUs (AMD EPYC, Intel Xeon)."]}